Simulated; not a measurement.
{"series": "A molecule breaks one of a surface atom's bonds (the etchant: H₂O; the proton's relay: none; the surface: α-cristobalite SiO₂(101) with 4.9 F per nm²; the site: 1; the atom's end groups at first: F; the kind of bond: one to the solid; the earlier steps' gas: HF)", "what_changes": "the number of earlier steps on that atom", "about": "These values are gathered from the members' own records, and the series may have further members that aren't given here. A pair of members is compared in the methods that have both. The methods disagree on it if two put it in opposite orders, each by more than any stated margin, and it's otherwise too close to tell if one is within that margin. Signs are counted likewise. A percentage is null where the mean size is within the margin. Agreement between methods doesn't show that they're right.", "quantities": [{"quantity": "the barrier from the lowest earlier minimum on the surface to the saddle, in eV", "methods_and_checks": ["Plane-wave PAW DFT on slabs in VASP 6.6.1, with no zero-point terms. A learned potential proposed the structures, r²SCAN+rVV10 converged them, and any other method is a single point on those. Where 17 saddles from the same search were set against experiments, mostly for small molecules on silicon and metals, r²SCAN+rVV10's energy from the gas was off by 0.38 eV on average (70% of their mean size), and too low in 16. Against seven measured activation energies of eliminations from silanes, halodisilanes and germanes in the gas, r²SCAN+rVV10 with zero-point terms was off by 0.18 eV on average (8%), and missed our mark on the changes between like reactions (0.28 eV off, or about 100% of their mean size). On those molecules ωB97M-V (7%) and CCSD(T) (5%) met our marks. The highest step of one atom's removal didn't predict the measured activation energies of eight whole etches of Si and SiO₂, and missed our mark. Three of those, all by halogens or their atoms, had a stage for which no path to a stable product was found, and the other five were off by 0.8 eV on average (about 80%). These checks, and any counts of repeated searches, are from calculations in our DFT code, another code. The quickest 26 of 28 steps that were searched afresh in both codes had the same sort of outcome, though in one a search found only a part of the path. Their r²SCAN+rVV10 barriers and other energies differed by a mean 0.018 eV (under 2%), and by at most 0.05 eV but for two reaction energies (0.13 and 0.28 eV), whose searches probably found different products. The other 2 weren't compared. RPBE has no dispersion term, so can put a state that dispersion binds, as it does a large adsorbed molecule, far too high. The methods' agreement is therefore also counted without it. A value “on a cluster” is a hybrid's on the slab, corrected to the named method on a cluster that is cut from it, and so isn't independent of that hybrid's."], "members": [{"member": "0, (*O)₃SiF, bond to *O (a back bond)", "r²SCAN+rVV10": 1.24, "CCSD(T) on a cluster": 1.47, "HSE06-D3(BJ)": 1.3, "rev-vdW-DF2": 1.2, "RPBE": 1.42, "ωB97M-V on a cluster": 1.36}, {"member": "1, (*O)₂SiF₂, bond to *O (a back bond)", "note": "Its own record lists a doubt.", "r²SCAN+rVV10": 1.14, "CCSD(T) on a cluster": 1.34, "HSE06-D3(BJ)": 1.18, "rev-vdW-DF2": 1.07, "RPBE": 1.26, "ωB97M-V on a cluster": 1.23}, {"member": "2, (*O)SiF₃, bond to *O (a back bond)", "r²SCAN+rVV10": 1.35, "CCSD(T) on a cluster": 1.53, "HSE06-D3(BJ)": 1.36, "rev-vdW-DF2": 1.27, "RPBE": 1.23, "ωB97M-V on a cluster": 1.42}], "agreement": {"margin": 0.03, "all methods but CCSD(T) on a cluster and RPBE and ωB97M-V on a cluster": {"on_each_member's_sign": {"agree": 3, "disagree": 0}, "on_each_pair's_order": {"agree": 3, "disagree": 0}}, "all methods": {"on_each_member's_sign": {"agree": 3, "disagree": 0}, "on_each_pair's_order": {"agree": 1, "disagree": 1, "too_close_to_tell": 1}}, "HSE06-D3(BJ) against r²SCAN+rVV10": {"on_each_member's_sign": {"agree": 3, "disagree": 0}, "on_each_pair's_order": {"agree": 3, "disagree": 0}, "mean_difference": 0.0367, "mean_absolute_difference_as_percent_of_the_mean_size": 2.9, "mean_absolute_difference_in_changes_between_members_as_percent_of_their_mean_size": 23.8}, "rev-vdW-DF2 against r²SCAN+rVV10": {"on_each_member's_sign": {"agree": 3, "disagree": 0}, "on_each_pair's_order": {"agree": 3, "disagree": 0}, "mean_difference": -0.0633, "mean_absolute_difference_as_percent_of_the_mean_size": 5.1, "mean_absolute_difference_in_changes_between_members_as_percent_of_their_mean_size": 19.0}, "CCSD(T) on a cluster against r²SCAN+rVV10": {"on_each_member's_sign": {"agree": 3, "disagree": 0}, "on_each_pair's_order": {"agree": 3, "disagree": 0}, "mean_difference": 0.203, "mean_absolute_difference_as_percent_of_the_mean_size": 16.4, "mean_absolute_difference_in_changes_between_members_as_percent_of_their_mean_size": 23.8}, "RPBE against r²SCAN+rVV10": {"on_each_member's_sign": {"agree": 3, "disagree": 0}, "on_each_pair's_order": {"agree": 1, "disagree": 1, "too_close_to_tell": 1}, "mean_difference": 0.06, "mean_absolute_difference_as_percent_of_the_mean_size": 11.3, "mean_absolute_difference_in_changes_between_members_as_percent_of_their_mean_size": 142.9}, "ωB97M-V on a cluster against r²SCAN+rVV10": {"on_each_member's_sign": {"agree": 3, "disagree": 0}, "on_each_pair's_order": {"agree": 3, "disagree": 0}, "mean_difference": 0.0933, "mean_absolute_difference_as_percent_of_the_mean_size": 7.5, "mean_absolute_difference_in_changes_between_members_as_percent_of_their_mean_size": 23.8}}}, {"quantity": "the largest rise on the whole way from the reactants to the products, any desorption included, in eV", "methods_and_checks": ["Plane-wave PAW DFT on slabs in VASP 6.6.1, with no zero-point terms. A learned potential proposed the structures, r²SCAN+rVV10 converged them, and any other method is a single point on those. Where 17 saddles from the same search were set against experiments, mostly for small molecules on silicon and metals, r²SCAN+rVV10's energy from the gas was off by 0.38 eV on average (70% of their mean size), and too low in 16. Against seven measured activation energies of eliminations from silanes, halodisilanes and germanes in the gas, r²SCAN+rVV10 with zero-point terms was off by 0.18 eV on average (8%), and missed our mark on the changes between like reactions (0.28 eV off, or about 100% of their mean size). On those molecules ωB97M-V (7%) and CCSD(T) (5%) met our marks. The highest step of one atom's removal didn't predict the measured activation energies of eight whole etches of Si and SiO₂, and missed our mark. Three of those, all by halogens or their atoms, had a stage for which no path to a stable product was found, and the other five were off by 0.8 eV on average (about 80%). These checks, and any counts of repeated searches, are from calculations in our DFT code, another code. The quickest 26 of 28 steps that were searched afresh in both codes had the same sort of outcome, though in one a search found only a part of the path. Their r²SCAN+rVV10 barriers and other energies differed by a mean 0.018 eV (under 2%), and by at most 0.05 eV but for two reaction energies (0.13 and 0.28 eV), whose searches probably found different products. The other 2 weren't compared. RPBE has no dispersion term, so can put a state that dispersion binds, as it does a large adsorbed molecule, far too high. The methods' agreement is therefore also counted without it. A value “on a cluster” is a hybrid's on the slab, corrected to the named method on a cluster that is cut from it, and so isn't independent of that hybrid's."], "members": [{"member": "0, (*O)₃SiF, bond to *O (a back bond)", "r²SCAN+rVV10": 1.24, "CCSD(T) on a cluster": 1.47, "HSE06-D3(BJ)": 1.3, "rev-vdW-DF2": 1.2, "RPBE": 1.47, "ωB97M-V on a cluster": 1.36}, {"member": "1, (*O)₂SiF₂, bond to *O (a back bond)", "note": "Its own record lists a doubt.", "r²SCAN+rVV10": 1.14, "CCSD(T) on a cluster": 1.34, "HSE06-D3(BJ)": 1.18, "rev-vdW-DF2": 1.07, "RPBE": 1.35, "ωB97M-V on a cluster": 1.23}, {"member": "2, (*O)SiF₃, bond to *O (a back bond)", "r²SCAN+rVV10": 1.35, "CCSD(T) on a cluster": 1.53, "HSE06-D3(BJ)": 1.36, "rev-vdW-DF2": 1.27, "RPBE": 1.23, "ωB97M-V on a cluster": 1.42}], "agreement": {"margin": 0.03, "all methods but CCSD(T) on a cluster and RPBE and ωB97M-V on a cluster": {"on_each_member's_sign": {"agree": 3, "disagree": 0}, "on_each_pair's_order": {"agree": 3, "disagree": 0}}, "all methods": {"on_each_member's_sign": {"agree": 3, "disagree": 0}, "on_each_pair's_order": {"agree": 1, "disagree": 2}}, "HSE06-D3(BJ) against r²SCAN+rVV10": {"on_each_member's_sign": {"agree": 3, "disagree": 0}, "on_each_pair's_order": {"agree": 3, "disagree": 0}, "mean_difference": 0.0367, "mean_absolute_difference_as_percent_of_the_mean_size": 2.9, "mean_absolute_difference_in_changes_between_members_as_percent_of_their_mean_size": 23.8}, "rev-vdW-DF2 against r²SCAN+rVV10": {"on_each_member's_sign": {"agree": 3, "disagree": 0}, "on_each_pair's_order": {"agree": 3, "disagree": 0}, "mean_difference": -0.0633, "mean_absolute_difference_as_percent_of_the_mean_size": 5.1, "mean_absolute_difference_in_changes_between_members_as_percent_of_their_mean_size": 19.0}, "CCSD(T) on a cluster against r²SCAN+rVV10": {"on_each_member's_sign": {"agree": 3, "disagree": 0}, "on_each_pair's_order": {"agree": 3, "disagree": 0}, "mean_difference": 0.203, "mean_absolute_difference_as_percent_of_the_mean_size": 16.4, "mean_absolute_difference_in_changes_between_members_as_percent_of_their_mean_size": 23.8}, "RPBE against r²SCAN+rVV10": {"on_each_member's_sign": {"agree": 3, "disagree": 0}, "on_each_pair's_order": {"agree": 1, "disagree": 2}, "mean_difference": 0.107, "mean_absolute_difference_as_percent_of_the_mean_size": 15.0, "mean_absolute_difference_in_changes_between_members_as_percent_of_their_mean_size": 166.7}, "ωB97M-V on a cluster against r²SCAN+rVV10": {"on_each_member's_sign": {"agree": 3, "disagree": 0}, "on_each_pair's_order": {"agree": 3, "disagree": 0}, "mean_difference": 0.0933, "mean_absolute_difference_as_percent_of_the_mean_size": 7.5, "mean_absolute_difference_in_changes_between_members_as_percent_of_their_mean_size": 23.8}}}, {"quantity": "the saddle's energy from the gas, in eV", "methods_and_checks": ["Plane-wave PAW DFT on slabs in VASP 6.6.1, with no zero-point terms. A learned potential proposed the structures, r²SCAN+rVV10 converged them, and any other method is a single point on those. Where 17 saddles from the same search were set against experiments, mostly for small molecules on silicon and metals, r²SCAN+rVV10's energy from the gas was off by 0.38 eV on average (70% of their mean size), and too low in 16. Against seven measured activation energies of eliminations from silanes, halodisilanes and germanes in the gas, r²SCAN+rVV10 with zero-point terms was off by 0.18 eV on average (8%), and missed our mark on the changes between like reactions (0.28 eV off, or about 100% of their mean size). On those molecules ωB97M-V (7%) and CCSD(T) (5%) met our marks. The highest step of one atom's removal didn't predict the measured activation energies of eight whole etches of Si and SiO₂, and missed our mark. Three of those, all by halogens or their atoms, had a stage for which no path to a stable product was found, and the other five were off by 0.8 eV on average (about 80%). These checks, and any counts of repeated searches, are from calculations in our DFT code, another code. The quickest 26 of 28 steps that were searched afresh in both codes had the same sort of outcome, though in one a search found only a part of the path. Their r²SCAN+rVV10 barriers and other energies differed by a mean 0.018 eV (under 2%), and by at most 0.05 eV but for two reaction energies (0.13 and 0.28 eV), whose searches probably found different products. The other 2 weren't compared. RPBE has no dispersion term, so can put a state that dispersion binds, as it does a large adsorbed molecule, far too high. The methods' agreement is therefore also counted without it. A value “on a cluster” is a hybrid's on the slab, corrected to the named method on a cluster that is cut from it, and so isn't independent of that hybrid's."], "members": [{"member": "0, (*O)₃SiF, bond to *O (a back bond)", "r²SCAN+rVV10": 0.89, "CCSD(T) on a cluster": 1.21, "HSE06-D3(BJ)": 1.04, "rev-vdW-DF2": 0.92, "RPBE": 1.47, "ωB97M-V on a cluster": 1.08}, {"member": "1, (*O)₂SiF₂, bond to *O (a back bond)", "note": "Its own record lists a doubt.", "r²SCAN+rVV10": 0.82, "CCSD(T) on a cluster": 1.12, "HSE06-D3(BJ)": 0.95, "rev-vdW-DF2": 0.81, "RPBE": 1.35, "ωB97M-V on a cluster": 1.0}, {"member": "2, (*O)SiF₃, bond to *O (a back bond)", "r²SCAN+rVV10": 0.74, "CCSD(T) on a cluster": 1.03, "HSE06-D3(BJ)": 0.86, "rev-vdW-DF2": 0.75, "RPBE": 1.21, "ωB97M-V on a cluster": 0.9}], "agreement": {"margin": 0.03, "all methods but CCSD(T) on a cluster and RPBE and ωB97M-V on a cluster": {"on_each_member's_sign": {"agree": 3, "disagree": 0}, "on_each_pair's_order": {"agree": 3, "disagree": 0}}, "all methods": {"on_each_member's_sign": {"agree": 3, "disagree": 0}, "on_each_pair's_order": {"agree": 3, "disagree": 0}}, "HSE06-D3(BJ) against r²SCAN+rVV10": {"on_each_member's_sign": {"agree": 3, "disagree": 0}, "on_each_pair's_order": {"agree": 3, "disagree": 0}, "mean_difference": 0.133, "mean_absolute_difference_as_percent_of_the_mean_size": 16.3, "mean_absolute_difference_in_changes_between_members_as_percent_of_their_mean_size": 20.0}, "rev-vdW-DF2 against r²SCAN+rVV10": {"on_each_member's_sign": {"agree": 3, "disagree": 0}, "on_each_pair's_order": {"agree": 3, "disagree": 0}, "mean_difference": 0.01, "mean_absolute_difference_as_percent_of_the_mean_size": 2.0, "mean_absolute_difference_in_changes_between_members_as_percent_of_their_mean_size": 26.7}, "CCSD(T) on a cluster against r²SCAN+rVV10": {"on_each_member's_sign": {"agree": 3, "disagree": 0}, "on_each_pair's_order": {"agree": 3, "disagree": 0}, "mean_difference": 0.303, "mean_absolute_difference_as_percent_of_the_mean_size": 37.1, "mean_absolute_difference_in_changes_between_members_as_percent_of_their_mean_size": 20.0}, "RPBE against r²SCAN+rVV10": {"on_each_member's_sign": {"agree": 3, "disagree": 0}, "on_each_pair's_order": {"agree": 3, "disagree": 0}, "mean_difference": 0.527, "mean_absolute_difference_as_percent_of_the_mean_size": 64.5, "mean_absolute_difference_in_changes_between_members_as_percent_of_their_mean_size": 73.3}, "ωB97M-V on a cluster against r²SCAN+rVV10": {"on_each_member's_sign": {"agree": 3, "disagree": 0}, "on_each_pair's_order": {"agree": 3, "disagree": 0}, "mean_difference": 0.177, "mean_absolute_difference_as_percent_of_the_mean_size": 21.6, "mean_absolute_difference_in_changes_between_members_as_percent_of_their_mean_size": 20.0}}}, {"quantity": "the adsorption energy, in eV", "methods_and_checks": ["Plane-wave PAW DFT on slabs in VASP 6.6.1, with no zero-point terms. A learned potential proposed the structures, r²SCAN+rVV10 converged them, and any other method is a single point on those. Where 17 saddles from the same search were set against experiments, mostly for small molecules on silicon and metals, r²SCAN+rVV10's energy from the gas was off by 0.38 eV on average (70% of their mean size), and too low in 16. Against seven measured activation energies of eliminations from silanes, halodisilanes and germanes in the gas, r²SCAN+rVV10 with zero-point terms was off by 0.18 eV on average (8%), and missed our mark on the changes between like reactions (0.28 eV off, or about 100% of their mean size). On those molecules ωB97M-V (7%) and CCSD(T) (5%) met our marks. The highest step of one atom's removal didn't predict the measured activation energies of eight whole etches of Si and SiO₂, and missed our mark. Three of those, all by halogens or their atoms, had a stage for which no path to a stable product was found, and the other five were off by 0.8 eV on average (about 80%). These checks, and any counts of repeated searches, are from calculations in our DFT code, another code. The quickest 26 of 28 steps that were searched afresh in both codes had the same sort of outcome, though in one a search found only a part of the path. Their r²SCAN+rVV10 barriers and other energies differed by a mean 0.018 eV (under 2%), and by at most 0.05 eV but for two reaction energies (0.13 and 0.28 eV), whose searches probably found different products. The other 2 weren't compared. RPBE has no dispersion term, so can put a state that dispersion binds, as it does a large adsorbed molecule, far too high. The methods' agreement is therefore also counted without it. A value “on a cluster” is a hybrid's on the slab, corrected to the named method on a cluster that is cut from it, and so isn't independent of that hybrid's."], "members": [{"member": "0, (*O)₃SiF, bond to *O (a back bond)", "r²SCAN+rVV10": -0.35, "CCSD(T) on a cluster": -0.26, "HSE06-D3(BJ)": -0.26, "rev-vdW-DF2": -0.27, "RPBE": 0.05, "ωB97M-V on a cluster": -0.28}, {"member": "1, (*O)₂SiF₂, bond to *O (a back bond)", "note": "Its own record lists a doubt.", "r²SCAN+rVV10": -0.33, "CCSD(T) on a cluster": -0.22, "HSE06-D3(BJ)": -0.23, "rev-vdW-DF2": -0.26, "RPBE": 0.09, "ωB97M-V on a cluster": -0.23}, {"member": "2, (*O)SiF₃, bond to *O (a back bond)", "r²SCAN+rVV10": -0.61, "CCSD(T) on a cluster": -0.5, "HSE06-D3(BJ)": -0.5, "rev-vdW-DF2": -0.52, "RPBE": -0.02, "ωB97M-V on a cluster": -0.51}], "agreement": {"margin": 0.03, "all methods but CCSD(T) on a cluster and RPBE and ωB97M-V on a cluster": {"on_each_member's_sign": {"agree": 3, "disagree": 0}, "on_each_pair's_order": {"agree": 2, "disagree": 0, "too_close_to_tell": 1}}, "all methods": {"on_each_member's_sign": {"agree": 0, "disagree": 2, "too_close_to_tell": 1}, "on_each_pair's_order": {"agree": 2, "disagree": 0, "too_close_to_tell": 1}}, "HSE06-D3(BJ) against r²SCAN+rVV10": {"on_each_member's_sign": {"agree": 3, "disagree": 0}, "on_each_pair's_order": {"agree": 2, "disagree": 0, "too_close_to_tell": 1}, "mean_difference": 0.1, "mean_absolute_difference_as_percent_of_the_mean_size": 23.3, "mean_absolute_difference_in_changes_between_members_as_percent_of_their_mean_size": 7.1}, "rev-vdW-DF2 against r²SCAN+rVV10": {"on_each_member's_sign": {"agree": 3, "disagree": 0}, "on_each_pair's_order": {"agree": 2, "disagree": 0, "too_close_to_tell": 1}, "mean_difference": 0.08, "mean_absolute_difference_as_percent_of_the_mean_size": 18.6, "mean_absolute_difference_in_changes_between_members_as_percent_of_their_mean_size": 7.1}, "CCSD(T) on a cluster against r²SCAN+rVV10": {"on_each_member's_sign": {"agree": 3, "disagree": 0}, "on_each_pair's_order": {"agree": 2, "disagree": 0, "too_close_to_tell": 1}, "mean_difference": 0.103, "mean_absolute_difference_as_percent_of_the_mean_size": 24.0, "mean_absolute_difference_in_changes_between_members_as_percent_of_their_mean_size": 7.1}, "RPBE against r²SCAN+rVV10": {"on_each_member's_sign": {"agree": 0, "disagree": 2, "too_close_to_tell": 1}, "on_each_pair's_order": {"agree": 2, "disagree": 0, "too_close_to_tell": 1}, "mean_difference": 0.47, "mean_absolute_difference_as_percent_of_the_mean_size": 109.3, "mean_absolute_difference_in_changes_between_members_as_percent_of_their_mean_size": 67.9}, "ωB97M-V on a cluster against r²SCAN+rVV10": {"on_each_member's_sign": {"agree": 3, "disagree": 0}, "on_each_pair's_order": {"agree": 2, "disagree": 0, "too_close_to_tell": 1}, "mean_difference": 0.09, "mean_absolute_difference_as_percent_of_the_mean_size": 20.9, "mean_absolute_difference_in_changes_between_members_as_percent_of_their_mean_size": 10.7}}}, {"quantity": "the reaction energy, in eV", "methods_and_checks": ["Plane-wave PAW DFT on slabs in VASP 6.6.1, with no zero-point terms. A learned potential proposed the structures, r²SCAN+rVV10 converged them, and any other method is a single point on those. Where 17 saddles from the same search were set against experiments, mostly for small molecules on silicon and metals, r²SCAN+rVV10's energy from the gas was off by 0.38 eV on average (70% of their mean size), and too low in 16. Against seven measured activation energies of eliminations from silanes, halodisilanes and germanes in the gas, r²SCAN+rVV10 with zero-point terms was off by 0.18 eV on average (8%), and missed our mark on the changes between like reactions (0.28 eV off, or about 100% of their mean size). On those molecules ωB97M-V (7%) and CCSD(T) (5%) met our marks. The highest step of one atom's removal didn't predict the measured activation energies of eight whole etches of Si and SiO₂, and missed our mark. Three of those, all by halogens or their atoms, had a stage for which no path to a stable product was found, and the other five were off by 0.8 eV on average (about 80%). These checks, and any counts of repeated searches, are from calculations in our DFT code, another code. The quickest 26 of 28 steps that were searched afresh in both codes had the same sort of outcome, though in one a search found only a part of the path. Their r²SCAN+rVV10 barriers and other energies differed by a mean 0.018 eV (under 2%), and by at most 0.05 eV but for two reaction energies (0.13 and 0.28 eV), whose searches probably found different products. The other 2 weren't compared. RPBE has no dispersion term, so can put a state that dispersion binds, as it does a large adsorbed molecule, far too high. The methods' agreement is therefore also counted without it. A value “on a cluster” is a hybrid's on the slab, corrected to the named method on a cluster that is cut from it, and so isn't independent of that hybrid's."], "members": [{"member": "0, (*O)₃SiF, bond to *O (a back bond)", "note": "It's to the lowest product found, which is at another bond or site than the path. The path's own is +0.30 eV in r²SCAN+rVV10.", "r²SCAN+rVV10": -0.16, "HSE06-D3(BJ)": -0.05, "rev-vdW-DF2": -0.09, "RPBE": 0.27}, {"member": "1, (*O)₂SiF₂, bond to *O (a back bond)", "note": "Its own record lists a doubt. It's to the lowest product found, which is at another bond or site than the path. The path's own is -0.08 eV in r²SCAN+rVV10.", "r²SCAN+rVV10": -0.32, "HSE06-D3(BJ)": -0.26, "rev-vdW-DF2": -0.28, "RPBE": -0.02}, {"member": "2, (*O)SiF₃, bond to *O (a back bond)", "note": "It's to the lowest product found. The path's own is +0.24 eV in r²SCAN+rVV10.", "r²SCAN+rVV10": 0.17, "HSE06-D3(BJ)": 0.17, "rev-vdW-DF2": 0.12, "RPBE": -0.2}], "agreement": {"margin": 0.03, "all methods but RPBE": {"on_each_member's_sign": {"agree": 3, "disagree": 0}, "on_each_pair's_order": {"agree": 3, "disagree": 0}}, "all methods": {"on_each_member's_sign": {"agree": 0, "disagree": 2, "too_close_to_tell": 1}, "on_each_pair's_order": {"agree": 1, "disagree": 2}}, "HSE06-D3(BJ) against r²SCAN+rVV10": {"on_each_member's_sign": {"agree": 3, "disagree": 0}, "on_each_pair's_order": {"agree": 3, "disagree": 0}, "mean_difference": 0.0567, "mean_absolute_difference_as_percent_of_the_mean_size": 26.2, "mean_absolute_difference_in_changes_between_members_as_percent_of_their_mean_size": 22.4}, "rev-vdW-DF2 against r²SCAN+rVV10": {"on_each_member's_sign": {"agree": 3, "disagree": 0}, "on_each_pair's_order": {"agree": 3, "disagree": 0}, "mean_difference": 0.02, "mean_absolute_difference_as_percent_of_the_mean_size": 24.6, "mean_absolute_difference_in_changes_between_members_as_percent_of_their_mean_size": 24.5}, "RPBE against r²SCAN+rVV10": {"on_each_member's_sign": {"agree": 0, "disagree": 2, "too_close_to_tell": 1}, "on_each_pair's_order": {"agree": 1, "disagree": 2}, "mean_difference": 0.12, "mean_absolute_difference_as_percent_of_the_mean_size": 169.2, "mean_absolute_difference_in_changes_between_members_as_percent_of_their_mean_size": 163.3}}}]}